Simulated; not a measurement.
{"formula": "C12H12AgN5O5S", "space_group": "P-1", "property": "Bader charges", "method": {"name": "r²SCAN+rVV10, with Bader's analysis of the density", "program": "our DFT code", "known_error": "In our tests on over 100 crystals, our DFT code's and VASP's mean charges of an element differed by 0.01 e in the median, and by about 0.3 e at most, in perchlorates, where our DFT code's match a calculation with all the electrons."}, "notes": ["Sites are numbered by element in the order of the structure's list, and are given only where an element's atoms differ by 0.05 e or more.", "A Bader charge is not an oxidation state: in a salt it's usually smaller, and in an alloy it also counts how the atoms share the space.", "Our own script averages the atoms' charges, and gives any maximum of the density on a bond between two like atoms of a non-metal or metalloid to those atoms.", "The remaining notes are on the crystal's structure and ground state.", "r²SCAN+rVV10 puts Cu's and Ag's filled d levels too high, so such a compound's gap is typically 0.6 to 1.1 eV too narrow, and can close."], "caution": "The crystal's structure or ground state is in some doubt; see the notes after the results.", "values": {"mean_charges_e": {"Ag": 0.67, "C": 0.24, "O": -0.85, "N": -0.62, "H": 0.28, "S": 0.39}, "charges_of_unlike_sites_e": {"C1": -0.03, "C2": 0.56, "C3": 0.44, "C4": 0.55, "C5": -0.02, "C6": 0.0, "C7": 0.58, "C8": -0.02, "C9": 0.54, "C10": -0.04, "C11": 0.4, "C12": -0.02, "O1": -0.55, "O2": -0.61, "O3": -1.23, "O4": -0.59, "O5": -1.25, "N1": -1.28, "N2": 0.88, "N3": -1.27, "N4": -0.71, "N5": -0.73, "H1": 0.12, "H2": 0.58, "H3": 0.12, "H4": 0.09, "H5": 0.12, "H6": 0.11, "H7": 0.61, "H8": 0.1, "H9": 0.12, "H10": 0.63, "H11": 0.63, "H12": 0.12}, "mean_basin_volumes_Å3": {"Ag": 20.5, "C": 9.6, "O": 17.1, "N": 11.2, "H": 4.4, "S": 24.0}}, "structure": {"cell": {"a": 5.475, "b": 9.959, "c": 13.681, "alpha": 100.48, "beta": 94.9, "gamma": 101.37}, "sites": [["Ag", "2i", 0.1549, 0.3236, 0.4174], ["C", "2i", 0.0601, 0.1902, 0.0333], ["C", "2i", 0.093, 0.6719, 0.3813], ["C", "2i", 0.1454, 0.4264, 0.6562], ["C", "2i", 0.1302, 0.8082, 0.8157], ["C", "2i", 0.1437, 0.856, 0.9183], ["C", "2i", 0.2701, 0.2825, 0.0888], ["C", "2i", 0.2671, 0.3247, 0.1915], ["C", "2i", 0.272, 0.7033, 0.3179], ["C", "2i", 0.353, 0.8106, 0.5189], ["C", "2i", 0.4558, 0.1556, 0.5389], ["C", "2i", 0.4826, 0.4169, 0.2567], ["C", "2i", 0.5005, 0.7923, 0.3586], ["O", "2i", 0.0025, 0.0255, 0.3518], ["O", "2i", 0.026, 0.1277, 0.7864], ["O", "2i", 0.2157, 0.5899, 0.065], ["O", "2i", 0.3145, 0.0327, 0.2635], ["O", "2i", 0.4945, 0.856, 0.1211], ["N", "2i", 0.0699, 0.2808, 0.2386], ["N", "2i", 0.0965, 0.9777, 0.277], ["N", "2i", 0.1307, 0.7274, 0.4804], ["N", "2i", 0.2843, 0.4876, 0.5965], ["N", "2i", 0.5065, 0.424, 0.3543], ["H", "2i", 0.0535, 0.1549, 0.9532], ["H", "2i", 0.0524, 0.599, 0.0384], ["H", "2i", 0.2328, 0.6583, 0.2382], ["H", "2i", 0.2858, 0.8421, 0.7753], ["H", "2i", 0.2795, 0.0871, 0.5036], ["H", "2i", 0.3111, 0.9275, 0.959], ["H", "2i", 0.3407, 0.135, 0.842], ["H", "2i", 0.433, 0.3205, 0.0537], ["H", "2i", 0.3559, 0.1794, 0.6882], ["H", "2i", 0.41, 0.9135, 0.1671], ["H", "2i", 0.3155, 0.6865, 0.0839], ["H", "2i", 0.3785, 0.8542, 0.5986], ["S", "2i", 0.2726, 0.4759, 0.7809]], "relaxed_in": "r²SCAN+rVV10", "starting_structure": "a measured one from the Crystallography Open Database"}, "ground_state": {"method": "r²SCAN+rVV10", "program": "our DFT code", "energy_above_hull_meV_per_atom": 348, "magnetic_order": "none"}, "notes_on_the_results": {"notes": ["The remaining notes are on the crystal's structure and ground state.", "The crystal's relaxation moved far from the starting structure.", "Its volume ends 8% smaller and its cell's b ends 7% shorter than in the measured structure from which it began. The calculation leaves out thermal and zero-point expansion."]}, "run_times": {"this_property": ["Our DFT code, r²SCAN+rVV10 single point with Bader charges (72 atoms, 60 k-points): 60 s on 16 vCPUs (Intel Xeon)."]}}